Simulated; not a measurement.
{"material": "amorphous Hf₃₆Al₃₃Si₃₁ oxide", "nominal_atomic_percent": {"Al": 11.64, "Hf": 12.7, "O": 64.73, "Si": 10.93}, "how_its_cells_were_made": "The learned potential PET-MAD-S 1.6 cooled 6 melts of about 102 atoms (starting temperature 4200 to 4500 K) at 92 to 98 K/ps, with its pressure corrected to DFT's, to 45% of their starting temperature, and then to 300 K in a few ps. VASP, in r²SCAN+rVV10 without spin, then relaxed each glass's atoms and volume at 0 K. Springs kept the hot anions from pairing. So fast a quench leaves more disorder than a real glass has, and the composition may really crystallise or unmix.", "cell": "Number 2 of 6. One cell's values scatter about the glass's.", "atoms_in_the_cell": {"Al": 12, "Hf": 13, "O": 66, "Si": 11}, "structure": {"method": "A learned potential's quench, last relaxed in r²SCAN+rVV10 by our DFT code.", "cubic_cell_side_angstrom": 10.729, "positions_angstrom": {"Al": [[6.59, 0.25, 9.14], [5.92, 8.48, 3.33], [4.5, 7.29, 5.8], [5.3, 6.36, 8.6], [9.45, 2.31, 9.22], [6.78, 10.35, 5.44], [7.19, 7.11, 5.95], [7.85, 2.26, 4.33], [9.0, 1.11, 6.61], [9.07, 9.02, 2.46], [7.46, 4.93, 1.22], [1.12, 3.96, 0.16]], "Hf": [[4.33, 1.47, 7.35], [5.01, 1.44, 3.88], [8.68, 9.14, 7.95], [5.46, 4.83, 4.19], [8.01, 1.31, 1.31], [2.33, 4.06, 3.01], [9.9, 6.81, 0.55], [1.87, 7.14, 9.83], [10.33, 6.92, 4.4], [7.92, 4.31, 7.09], [10.63, 10.2, 0.16], [1.2, 2.92, 7.97], [6.88, 8.32, 0.38]], "O": [[3.62, 5.75, 2.96], [6.81, 0.26, 0.22], [2.58, 8.06, 2.79], [3.9, 5.62, 5.66], [3.2, 6.75, 0.49], [0.49, 3.41, 1.74], [10.19, 9.71, 9.08], [0.24, 5.02, 3.66], [9.0, 2.96, 3.14], [1.61, 2.45, 3.84], [6.74, 5.27, 5.85], [2.81, 3.69, 1.12], [6.9, 1.39, 2.93], [1.72, 0.24, 0.68], [0.18, 6.92, 6.35], [5.64, 7.24, 7.12], [4.06, 0.94, 2.15], [9.44, 1.22, 10.53], [2.88, 8.57, 8.85], [5.86, 1.98, 8.9], [6.26, 3.03, 4.57], [7.24, 9.19, 9.31], [10.11, 7.51, 2.42], [5.67, 10.02, 4.08], [9.45, 10.67, 1.93], [2.42, 3.72, 9.53], [2.41, 1.44, 7.86], [7.9, 0.4, 7.88], [8.2, 0.63, 5.05], [4.95, 10.33, 8.53], [3.33, 1.26, 5.38], [1.89, 4.34, 6.79], [4.05, 3.35, 3.68], [5.79, 7.22, 4.55], [0.84, 5.67, 0.32], [0.96, 8.73, 4.8], [3.47, 8.55, 5.28], [7.35, 8.68, 2.38], [6.44, 4.92, 8.68], [3.61, 5.83, 8.27], [8.55, 6.65, 4.82], [0.78, 8.28, 0.24], [4.07, 9.81, 0.2], [5.02, 3.94, 10.36], [2.39, 10.47, 3.64], [6.44, 5.12, 2.56], [7.31, 3.34, 0.37], [5.08, 7.83, 1.92], [7.38, 8.91, 6.19], [3.7, 1.62, 10.43], [0.49, 0.6, 5.03], [9.2, 5.05, 1.63], [8.97, 8.68, 0.5], [8.49, 2.8, 5.98], [7.66, 6.46, 0.25], [7.98, 3.13, 8.77], [4.36, 3.46, 7.14], [10.22, 1.85, 7.69], [5.69, 0.89, 6.0], [9.82, 4.77, 7.41], [0.03, 3.36, 9.67], [5.23, 7.78, 9.75], [8.49, 6.99, 7.51], [9.43, 9.13, 4.19], [10.62, 6.78, 9.01], [9.87, 10.08, 6.57]], "Si": [[3.33, 0.44, 0.79], [10.06, 4.06, 2.64], [10.04, 6.36, 7.56], [3.43, 4.78, 7.0], [10.51, 9.88, 5.12], [2.45, 8.94, 4.13], [4.25, 9.14, 9.44], [1.97, 1.06, 4.51], [6.45, 3.42, 9.57], [3.62, 3.21, 10.52], [3.63, 7.07, 1.99]]}}, "density": {"method": "The volume that VASP's r²SCAN+rVV10 gave after the learned potential's quench.", "known_error": "It was 4% from the measured density (root mean square) in 45 oxide glasses and dense films.", "g_per_cm3": 5.39}, "thermal_conductivity": {"method": "Calculated by the harmonic theory of Allen and Feldman, in r²SCAN+rVV10 without spin, by our plane-wave PAW DFT code. That relaxed the cell's atoms again at its volume, to 0.003 eV/Å, and found its force constants by perturbation theory, at 500 eV and Γ. They were interpolated to 4×4×4 wavevectors, with the long-ranged forces of the Born charges. A mode's diffusivity sums its couplings to the others by the heat flux, and we gave that sum's delta function a Gaussian's standard deviation of 1.4 meV, which is four spacings of the lower half of the modes. The modes have Bose–Einstein statistics, and the structure is frozen at every temperature. Anharmonicity, the long free paths of sound waves, any electrons' heat and a film's interfaces are left out.", "known_error": "It usually reads low, and it failed its check on films. For about 55 bulk oxide glasses at room temperature, it gave a median 0.8 of the measured value, and 0.65 to 1.1 for eight in ten. About a quarter of those were measured as diffusivities, which we multiplied by our own heat capacities. For 19 oxide and nitride films the median was 0.8 too, but that range was 0.5 to 1.6, and it predicted the changes between one laboratory's films no better than assuming none. In–Zn and In–Ga–Zn oxides read 0.45 to 0.75, and no oxide of Hf or Zr could be checked. Other temperatures are nearly unchecked, and the cold values can be much lower still, as Si₃N₄'s was at 100 K.", "at_300_k_w_per_m_k": 0.762, "along_x_y_and_z_at_300_k_w_per_m_k": [0.772, 0.805, 0.709], "by_temperature_w_per_m_k": {"100 K": 0.338, "150 K": 0.49, "200 K": 0.607, "250 K": 0.695, "300 K": 0.762, "400 K": 0.851, "500 K": 0.904, "600 K": 0.937}}, "dielectric_response": {"method": "Perturbation theory in r²SCAN+rVV10 by our DFT code, on a shifted 2×2×2 mesh, with the ions' part from the harmonic modes at Γ. One soft mode can dominate that part in a cell.", "known_error": "These weren't themselves checked against measurements. In 356 oxide cells both constants were a median 2% above those of a method in VASP, whose static constant erred by about 25% against measured oxides. That one was 1.6 to 1.8 times too high for five of nine films with much La or Zr, and only 0.4 to 0.6 of the four highest measured constants, those of Nb₂O₅, SrTa₂O₆, LaLuO₃ and a bismuth borate.", "electronic_dielectric_constant": 3.2, "static_dielectric_constant": 9.96, "mean_born_charges_e": {"Al": 2.89, "Hf": 4.61, "O": -2.01, "Si": 3.44}}, "run_times": ["r²SCAN+rVV10 relaxation, perturbation theory with a field and Allen–Feldman sums in our DFT code (102 atoms): 458 s on 16 vCPUs (AMD EPYC)."]}